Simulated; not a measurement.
{"formula": "Te", "space_group": "R-3m", "property": "electric field gradients and quadrupole couplings", "method": {"name": "r²SCAN+rVV10", "program": "dft", "known_error": "In our tests on 74 crystals, 83 quadrupole couplings of various elements lay typically 10% from the measured ones, and within 25% four times in five, though small ones can be far off."}, "notes": ["The gradients are for atoms at rest. Vzz is the tensor's principal value of largest size.", "Spin–orbit coupling is left out, which can move the gradients at and beside Te. In our tests it moved some heavy elements' by next to nothing, and Bi's in Bi₂Se₃ by over half."], "values": {"sites": {"Te": {"Vzz_1e21_V_per_m2": -3.14, "asymmetry": 0.0, "Vzz_axis": "along c"}}}, "measured": ["Measured on Te (P3121): field gradient asymmetry 0.64 (for Te, at 4.2 K, by Mössbauer spectroscopy, on a single crystal)."], "structure": {"cell": {"a": 4.53, "c": 5.378}, "sites": [["Te", "3a", 0, 0, 0]], "relaxed_in": "r²SCAN+rVV10", "starting_structure": "a calculated one from the Open Quantum Materials Database"}, "ground_state": {"method": "r²SCAN+rVV10", "program": "dft", "energy_above_hull_meV_per_atom": 67, "magnetic_order": "none"}, "notes_on_the_results": {"notes": ["By Löwdin's projections, Te's p orbital along the axis of Vzz holds 1.35 electrons, and the two across it 1.33 each on average. These counts move charge from anions to cations, so they compare only between sites with like neighbours, and to about 0.03 electron. In our tests an imbalance of under 0.2 electron followed the gradient poorly.", "The remaining notes are on the crystal's structure and ground state.", "The crystal lies 67 meV per atom above another structure of this formula, a measured one (COD 9008580) in space group P3_221, whose strongest bonds, judged by their lengths, form chains."]}, "run_times": {"this_property": ["r²SCAN+rVV10 single point with electric field gradients, 2 runs (1 atom): 9 s (13,500 k-points) and 17 s (31,250 k-points) on 4 vCPUs (AMD EPYC).", "r²SCAN+rVV10 single point (1 atom, 6,750 k-points): 6 s on 4 vCPUs (AMD EPYC).", "Together these used 2.1 vCPU-minutes."]}}